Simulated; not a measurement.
{"formula": "Cd2AuPuO6", "space_group": "C2/m", "property": "orbital make-up of the electronic states", "method": {"name": "r²SCAN+U (U = 1 eV on Pu), with Löwdin's projections of the states", "program": "dft", "known_error": "We haven't tested it with a U on an f shell, and without a U another choice of orbitals often changes a share by 10 to 60% of itself, and typically moves a centre by 0.1 eV, or by 0.3 for an early metal's d and 0.7 for a metal's p."}, "notes": ["The DFT code projects the states on free atoms' orbitals, made orthogonal by Löwdin's method, and our own script averages over energy, so counts and shares are approximate.", "A shell's centre is the mean energy of the middle 80% of its filled states, over all its element's atoms, and its marks are the means around their 10% and 90% points. Its count includes its share of the bonds, so a formally empty shell has one too.", "What a shell has below the lowest energy that is counted, as in the 2s bands of N, O and F, is left out, so its count can be short.", "In our tests against measurement (in arXiv:1505.05245 and arXiv:2007.11150), r²SCAN put the d states of Zn and Cd 1.6 to 3.2 eV too high.", "Energies are from the valence-band top, and states are counted down to −12 eV, or −17 for Cd 4d. A shell may have gaps between its marks, so its centre is a mean and needn't be a level. Weight in a distant band can pull a mark far out, and the centre too.", "The U lowers the filled states of the shell that it acts on and raises the empty ones, so these figures depend on its size.", "In reality the 5f states of Pu are much changed by spin–orbit coupling and by correlation, which are left out, so their figures are only a rough guide.", "The shares of the highest filled and the lowest empty state are means over any states that are degenerate with them. Those within 0.3 eV can differ, since a flatter band nearby can outweigh that state.", "The rest of the states lies in shells that aren't named, such as most elements' outer s, or in no orbital, as between the atoms. Most metals' empty p shells aren't projected on, so their neighbours' counts and shares take in part of that weight.", "The d shell of Pu is wide enough to take in part of the neighbours' states, so its weight in the filled states can be too high.", "These states are calculated without spin–orbit coupling, which would split Au 5d.", "The remaining notes are on the crystal's structure and ground state.", "r²SCAN+U can choose the wrong magnetic order, or give one to a crystal that really has none."], "caution": "The crystal's structure or ground state is in some doubt; see the notes after the results.", "values": {"filled_shells": {"Cd 4d": {"electrons_per_atom": 9.9, "centre_eV": -7.33, "lower_mark_eV": -7.7, "upper_mark_eV": -5.5}, "Au 5d": {"electrons_per_atom": 8.7, "centre_eV": -4.12, "lower_mark_eV": -6.4, "upper_mark_eV": -1.3}, "Pu 6d": {"electrons_per_atom": 1.6, "centre_eV": -4.14, "lower_mark_eV": -6.7, "upper_mark_eV": -2.3}, "Pu 5f": {"electrons_per_atom": 4.9, "centre_eV": -1.68, "lower_mark_eV": -3.7, "upper_mark_eV": -0.5}, "O 2p": {"electrons_per_atom": 4.9, "centre_eV": -3.2, "lower_mark_eV": -6.2, "upper_mark_eV": -1.2}}, "shares_within_0.3_eV_of_the_valence_band_top_percent": {"Pu 5f": 44, "O 2p": 43, "Au 5d": 8, "Cd 4d": 1, "the rest": 4}, "shares_within_0.3_eV_of_the_conduction_band_bottom_percent": {"Pu 5f": 71, "O 2p": 18, "Au 5d": 2, "the rest": 8}, "shares_of_the_highest_filled_state_percent": {"O 2p": 51, "Pu 5f": 33, "Au 5d": 10, "Cd 4d": 2, "the rest": 4}, "shares_of_the_lowest_empty_state_percent": {"Pu 5f": 73, "O 2p": 8, "the rest": 18}, "other_spins_edge_below_the_valence_band_top_eV": 0.63, "other_spins_edge_above_the_conduction_band_bottom_eV": 0.58, "top_and_bottom_have_opposite_spins": false}, "structure": {"cell": {"a": 10.826, "b": 5.668, "c": 5.336, "beta": 114.78}, "sites": [["Cd", "4i", 0.2565, 0, 0.8297], ["Au", "2a", 0, 0, 0], ["Pu", "2d", 0, 0.5, 0.5], ["O", "4i", 0.3255, 0, 0.499], ["O", "8j", 0.0947, 0.2359, 0.865]], "relaxed_in": "r²SCAN+U (U = 1 eV on Pu)", "starting_structure": "a calculated one from the Alexandria database"}, "ground_state": {"method": "r²SCAN+U", "program": "dft", "energy_above_hull_meV_per_atom": 42, "magnetic_order": "ferromagnetic", "kind_of_order_is_decided_in_this_method": false}, "notes_on_the_results": {"notes": ["The remaining notes are on the crystal's structure and ground state.", "The ground state's moments on plutonium are the spins alone, without the orbital moments that spin–orbit coupling brings. The real moments on plutonium, and their order, may be quite different, or they may vanish.", "The magnetic order is undecided, since the lowest states are too close to rank with confidence.", "The gap depends on the order: in r²SCAN+U and on the same k-points, another state, with opposed spins and no net moment, has a gap that is 0.28 eV wider.", "The electrons with a U may settle in several states, and this is the lowest that a search found in this cell."]}, "run_times": {"this_property": ["r²SCAN+U single point with density of states (10 atoms, 5×5×5 k-mesh, 1,452-point k-mesh for the density of states, spin-polarised): 80 s on 16 vCPUs (Intel Xeon)."]}}